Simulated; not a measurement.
{"material": "amorphous Y₀.₉Ta₀.₁O₁.₆ on GaN", "family": "amorphous insulators on GaN and silicon carbide", "design": {"channel": "GaN", "host": "Y", "guest": "Ta", "share": 0.1, "nitrogen": 0}, "what": "one cell of amorphous Y₀.₉Ta₀.₁O₁.₆", "formula": "Ta4Y34O61", "method": "Quenched from the melt with the learned potential PET-MAD, which also gave the vibrations, and relaxed with its cell in r²SCAN (our DFT code). The gap with vibrations is from one snapshot, so its difference from the gap at rest is noisy. A gap is at Γ. It passes over one filled level for every 20 anions, and up to as many empty ones that are spread over fewer than ten atoms. The optical permittivity is from r²SCAN in VASP.", "check_against_measurements": {"summary": "Barriers for holes were compared with 18 photoemission values from three groups, mostly of simple oxides on GaN. A change of insulator within one group's values was 0.63 eV off, against 1.03 eV for predicting no change, but among the metal oxides alone it was hardly better than predicting no change. Barriers for electrons failed the same check (1.6 eV off, no better than no change), and oxynitrides, the interface's own dipole and the other properties are unchecked.", "properties": {"barrier for holes": {"bar": "missed, with an error in a change of 0.63 eV, where 0.5 was allowed and predicting no change gives 1.03", "least_change_taken_as_resolved": "0.65 eV"}}, "failed": {"barrier for electrons": "an error in a change of 1.63 eV, against a bar of 0.50 and 1.60 for predicting no change"}}, "known_limit": "Against 12 measured cases on GaN and SiC, ten of this method's conduction edges were within about 0.8 eV, as often high as low. MgO's was about 3 eV too low, and that of an oxide of Al and Ti 1.5 eV too high. So a change in the barrier for electrons between insulators was no better than predicting none.", "caveats": ["By our own rule, a cell is partly crystallised if its cations' strongest Bragg peak is over half a perfect crystal's. Glassy ones have 0.15 to 0.4 of it, and some lie between.", "The hybrid's gaps of these glasses can miss those of real films by about 2 eV either way. Silica's is 9.9 eV against a measured 8.9 (Afanas'ev and Stesmans, 2000), and MgO's barriers on GaN are 2.3 eV for holes and 0.1 for electrons, against a measured 1.2 and 2.8 (Supardan and colleagues, 2019)."], "quench_ps": 13.8, "partly_crystallised": false, "density_g_cm3": 5.26, "optical_permittivity_zz": 3.758, "gap_ev": {"r2scan": 4.166, "hse06": 5.17, "dielectric_dependent_pbe0": 6.055, "dielectric_dependent_pbe0_with_vibrations": 5.757}, "cations": {"Ta": {"anions_around": 5.25, "median_bond_angstrom": 1.965}, "Y": {"anions_around": 6.441, "median_bond_angstrom": 2.291}}, "largest_force_left_ev_angstrom": 0.041, "structure_from_learned_potential": {"lattice_angstrom": [[11.426, 0.0, 0.0], [0.0, 11.426, 0.0], [0.0, 0.0, 11.426]], "sites_fractional": [["O", 0.2627, 0.0691, 0.2488], ["Y", 0.0087, 0.2727, 0.5385], ["Y", 0.3221, 0.729, 0.3857], ["O", 0.6903, 0.4236, 0.9334], ["O", 0.7388, 0.8272, 0.6293], ["O", 0.6678, 0.8683, 0.9861], ["O", 0.5489, 0.1722, 0.1782], ["Y", 0.4642, 0.2882, 0.3094], ["O", 0.6915, 0.6166, 0.4708], ["O", 0.3658, 0.3817, 0.5401], ["Y", 0.2967, 0.0468, 0.4608], ["O", 0.1157, 0.6994, 0.7963], ["O", 0.9404, 0.905, 0.768], ["O", 0.3958, 0.7712, 0.8446], ["O", 0.5315, 0.4355, 0.1912], ["Y", 0.0362, 0.5301, 0.7127], ["O", 0.4628, 0.1351, 0.4235], ["O", 0.4735, 0.9339, 0.1024], ["Y", 0.7644, 0.6326, 0.6505], ["O", 0.3472, 0.9229, 0.6474], ["O", 0.1617, 0.1956, 0.449], ["Y", 0.6182, 0.5946, 0.285], ["O", 0.2396, 0.7169, 0.5762], ["O", 0.6785, 0.011, 0.435], ["Y", 0.7487, 0.3993, 0.4994], ["O", 0.6818, 0.0185, 0.7881], ["O", 0.1313, 0.4094, 0.5969], ["O", 0.0422, 0.3899, 0.3505], ["Y", 0.5376, 0.4928, 0.8322], ["Y", 0.0693, 0.8168, 0.6438], ["Y", 0.2596, 0.6215, 0.9067], ["Y", 0.7609, 0.8537, 0.8199], ["O", 0.9968, 0.0092, 0.9871], ["O", 0.9499, 0.6726, 0.6122], ["O", 0.1996, 0.5949, 0.309], ["O", 0.1688, 0.9488, 0.7925], ["O", 0.7847, 0.4751, 0.3085], ["Y", 0.7772, 0.8278, 0.1433], ["O", 0.0167, 0.2801, 0.1373], ["O", 0.7003, 0.2318, 0.6308], ["O", 0.9284, 0.1532, 0.6643], ["Y", 0.0552, 0.3996, 0.9823], ["Ta", 0.3708, 0.7525, 0.6761], ["O", 0.8634, 0.2697, 0.4119], ["Y", 0.8017, 0.316, 0.7971], ["Y", 0.0274, 0.0904, 0.813], ["Y", 0.8875, 0.1407, 0.0603], ["O", 0.2886, 0.3526, 0.2657], ["Y", 0.7681, 0.0488, 0.6223], ["Y", 0.1494, 0.2104, 0.2608], ["O", 0.4797, 0.7312, 0.5601], ["Y", 0.5881, 0.043, 0.971], ["O", 0.181, 0.5322, 0.0664], ["O", 0.1869, 0.7731, 0.0413], ["Y", 0.0809, 0.6634, 0.1717], ["Y", 0.2205, 0.4416, 0.4255], ["O", 0.6437, 0.8048, 0.2881], ["O", 0.4306, 0.5661, 0.9846], ["O", 0.3882, 0.5789, 0.7172], ["O", 0.6414, 0.4806, 0.6648], ["Y", 0.8034, 0.5814, 0.9805], ["Y", 0.3517, 0.5264, 0.1706], ["O", 0.7195, 0.1855, 0.9671], ["Y", 0.0512, 0.8369, 0.9275], ["O", 0.144, 0.8271, 0.2731], ["Ta", 0.024, 0.9195, 0.3522], ["O", 0.9392, 0.501, 0.1288], ["Y", 0.5112, 0.7497, 0.0267], ["Y", 0.8086, 0.1048, 0.3323], ["Y", 0.4936, 0.53, 0.546], ["Ta", 0.3059, 0.0457, 0.7649], ["Y", 0.2788, 0.3405, 0.7157], ["Y", 0.753, 0.8208, 0.4407], ["O", 0.3441, 0.1479, 0.6362], ["O", 0.9161, 0.7402, 0.0287], ["O", 0.2008, 0.1776, 0.8043], ["O", 0.8851, 0.4162, 0.638], ["Y", 0.6461, 0.3142, 0.0904], ["O", 0.9506, 0.2458, 0.9024], ["O", 0.4624, 0.3327, 0.7685], ["Y", 0.294, 0.9015, 0.1614], ["O", 0.8975, 0.9643, 0.4623], ["O", 0.392, 0.7166, 0.1812], ["O", 0.9113, 0.8009, 0.2998], ["O", 0.6729, 0.654, 0.1075], ["Ta", 0.9102, 0.3857, 0.2499], ["O", 0.4314, 0.5697, 0.3689], ["O", 0.3831, 0.903, 0.3521], ["O", 0.8001, 0.2658, 0.1935], ["O", 0.1269, 0.9262, 0.4842], ["Y", 0.5408, 0.9929, 0.2863], ["O", 0.7607, 0.017, 0.1707], ["O", 0.9258, 0.4847, 0.867], ["Y", 0.5125, 0.2426, 0.5941], ["O", 0.1774, 0.4525, 0.8379], ["O", 0.4187, 0.0515, 0.8762], ["O", 0.9968, 0.0591, 0.2677], ["O", 0.7069, 0.6624, 0.8333], ["O", 0.575, 0.3645, 0.4479]]}, "structure_after_r2scan": {"lattice_angstrom": [[11.565, -0.195, 0.052], [-0.195, 11.406, -0.019], [0.052, -0.019, 11.307]], "sites_fractional": [["O", 0.2602, 0.0711, 0.25], ["Y", 0.0068, 0.2764, 0.5389], ["Y", 0.3393, 0.7261, 0.3874], ["O", 0.6912, 0.4195, 0.9297], ["O", 0.7419, 0.8194, 0.6324], ["O", 0.6597, 0.8664, 0.9872], ["O", 0.5496, 0.1671, 0.1761], ["Y", 0.4631, 0.283, 0.3045], ["O", 0.692, 0.6167, 0.471], ["O", 0.3695, 0.3848, 0.5421], ["Y", 0.2931, 0.05, 0.4577], ["O", 0.1166, 0.7027, 0.8023], ["O", 0.9433, 0.9096, 0.7659], ["O", 0.3928, 0.7747, 0.8478], ["O", 0.534, 0.4284, 0.1843], ["Y", 0.0406, 0.5342, 0.7127], ["O", 0.4634, 0.1342, 0.4234], ["O", 0.469, 0.9331, 0.1026], ["Y", 0.7723, 0.6265, 0.649], ["O", 0.3482, 0.9249, 0.6502], ["O", 0.1632, 0.2077, 0.4466], ["Y", 0.6273, 0.5818, 0.2828], ["O", 0.2415, 0.7171, 0.5828], ["O", 0.6767, 0.0079, 0.4361], ["Y", 0.7477, 0.3914, 0.4992], ["O", 0.6853, 0.0086, 0.791], ["O", 0.1335, 0.4089, 0.6013], ["O", 0.0434, 0.3971, 0.3501], ["Y", 0.5419, 0.4957, 0.8342], ["Y", 0.0741, 0.8205, 0.6474], ["Y", 0.2571, 0.6289, 0.9151], ["Y", 0.7665, 0.8447, 0.8273], ["O", 0.0005, 0.0155, 0.9886], ["O", 0.9558, 0.6744, 0.6148], ["O", 0.211, 0.5911, 0.3211], ["O", 0.1677, 0.9519, 0.7953], ["O", 0.7887, 0.472, 0.3095], ["Y", 0.7719, 0.8272, 0.1406], ["O", 0.0151, 0.2824, 0.1384], ["O", 0.6974, 0.2285, 0.6275], ["O", 0.9222, 0.1601, 0.6682], ["Y", 0.0536, 0.4036, 0.9824], ["Ta", 0.3734, 0.7537, 0.6761], ["O", 0.8666, 0.2692, 0.4079], ["Y", 0.8038, 0.3114, 0.796], ["Y", 0.0281, 0.0931, 0.8115], ["Y", 0.8852, 0.1413, 0.0581], ["O", 0.2916, 0.3497, 0.2618], ["Y", 0.7662, 0.0446, 0.6247], ["Y", 0.1485, 0.2096, 0.2566], ["O", 0.4762, 0.7373, 0.5497], ["Y", 0.5861, 0.0389, 0.9656], ["O", 0.1856, 0.5286, 0.0743], ["O", 0.1752, 0.7702, 0.0471], ["Y", 0.0937, 0.6514, 0.1899], ["Y", 0.2246, 0.4316, 0.4287], ["O", 0.6357, 0.8011, 0.2848], ["O", 0.4299, 0.5678, 0.9848], ["O", 0.4002, 0.5833, 0.7147], ["O", 0.6417, 0.4745, 0.6605], ["Y", 0.8018, 0.5791, 0.978], ["Y", 0.3573, 0.5218, 0.1712], ["O", 0.7217, 0.1832, 0.9619], ["Y", 0.0482, 0.8407, 0.9306], ["O", 0.1368, 0.826, 0.2787], ["Ta", 0.0185, 0.9185, 0.3541], ["O", 0.9426, 0.5061, 0.1298], ["Y", 0.508, 0.7499, 0.0319], ["Y", 0.8106, 0.1003, 0.3334], ["Y", 0.5016, 0.5342, 0.5437], ["Ta", 0.3052, 0.0496, 0.7655], ["Y", 0.2801, 0.3455, 0.7202], ["Y", 0.7439, 0.8193, 0.441], ["O", 0.3412, 0.1507, 0.6336], ["O", 0.8848, 0.7589, 0.9924], ["O", 0.2019, 0.1812, 0.8055], ["O", 0.8862, 0.4192, 0.6339], ["Y", 0.6488, 0.3084, 0.0876], ["O", 0.9513, 0.248, 0.902], ["O", 0.4602, 0.3349, 0.7717], ["Y", 0.2901, 0.9008, 0.1641], ["O", 0.8922, 0.9642, 0.4633], ["O", 0.3771, 0.7179, 0.1797], ["O", 0.9026, 0.8018, 0.2981], ["O", 0.6729, 0.6493, 0.1059], ["Ta", 0.9128, 0.3843, 0.2508], ["O", 0.444, 0.569, 0.3612], ["O", 0.3782, 0.9067, 0.3501], ["O", 0.8003, 0.2646, 0.1914], ["O", 0.1202, 0.9346, 0.4875], ["Y", 0.5407, 0.992, 0.2866], ["O", 0.7603, 0.0162, 0.1703], ["O", 0.9276, 0.4862, 0.8666], ["Y", 0.5106, 0.247, 0.5952], ["O", 0.1782, 0.4599, 0.8398], ["O", 0.418, 0.06, 0.8758], ["O", 0.9979, 0.0581, 0.269], ["O", 0.7029, 0.6532, 0.8302], ["O", 0.575, 0.3654, 0.4416]]}, "run_times": ["r²SCAN and HSE06 on the channel's crystal in our DFT code (4 atoms): 11 s on 16 vCPUs (Intel Xeon).", "melt, quench and vibrations of the glass with PET-MAD, 6 runs (99 atoms): 1,136 to 1,350 s each on 4 vCPUs (AMD EPYC, Intel Xeon).", "r²SCAN relaxation of the glass in our DFT code, 6 runs (99 atoms): 85 to 481 s each on 16 vCPUs (AMD EPYC, Intel Xeon).", "levels of the glass in our DFT code, once with HSE06 and twice with dielectric-dependent PBE0, 6 runs (99 atoms): 173 to 335 s each on 16 vCPUs (AMD EPYC).", "melt and quench of the insulator on the channel with PET-MAD, 10 runs (281 atoms): 1,402 to 5,610 s each on 16 vCPUs (AMD EPYC).", "r²SCAN relaxation of the stack in our DFT code, 10 runs (371 atoms): 332 to 709 s each on 16 vCPUs (AMD EPYC, Intel Xeon)."]}